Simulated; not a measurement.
{"step": "N2* → 2 N*", "covered_by": "F*, 12 in the cell, or 11.9 a nm²", "face": "Rh(111)", "about": "Part of a network of reactions for the thermal atomic layer deposition of Rh on itself. The slab was cut from the crystal at rev-vdW-DF2's lattice (a = 3.811 Å), and is 6.6 Å thick, with its lowest 50% of atoms held. In rev-vdW-DF2's tests of this slab with Cl, CO and an adatom, a finer k-mesh than the energies' moved an energy of adsorption by up to 0.01 eV (0.6%), a wider cell (where the site was the same) by 0.04 eV (2.1%), and more held layers by 0.06 eV (3.0%), where the percentages are of those energies' mean size. The clean slab has no moment in rev-vdW-DF2, but r²SCAN+rVV10 has a magnetic state that is 3 meV an atom lower, which isn't used.", "method": "Plane-wave PAW DFT in our DFT code. rev-vdW-DF2 made the structures and vibrations, from starts that learned potentials proposed, and r²SCAN+rVV10, optB88-vdW and RPBE are single points on those structures. optB88-vdW is close kin to rev-vdW-DF2, so their agreement shows little. RPBE has no dispersion, so it binds large fragments too weakly, to the slab and to each other. A star marks what is adsorbed. Energies are electronic, with no zero-point energy unless they say so. PET-MAD ran with D3 dispersion. The slab is Rh64, with its lowest 32 atoms held, in a cell of 1.01 nm² by 22.5 Å, with a dipole correction. Its k-mesh is 2×2 shifted for structures and 3×3 shifted for energies, which are extrapolated from a Gaussian smearing of 0.2 eV. Each energy had a search for lower electronic states. rev-vdW-DF2's also tested for a magnet, and the other methods have spin only where it found one. In a bond or a structure the slab's atoms are marked (s) and the layer's (l), and z is from the slab's highest atom under the layer alone. Atoms count as bonded within 1.22 times the sum of their covalent radii plus 0.1 Å, and hollows of different stacking aren't told apart. Wavenumbers are with the slab held still, so by the reduced mass the stretch of a bond to one of its atoms is too low, by up to about half where that atom is much the lighter. The layer is held still too, so the stretch of a heavy atom's bond to one of its light atoms can be several times too low. The layer's copies are spectators, and whatever the equation names is added to them. Every structure has that same count, which stay whole on the slab but are arranged anew, and its energy is taken against the layer alone, as its own search arranged it, which needn't be the lowest way. What is added can squeeze the spectators into the rest of a small cell, which can cost more than on a wide face at this coverage. Only a metal atom that is added, bare or in a complex, may bond to spectators, and not if one of its ligands is their like. Any other bond to one counts as another species, and so as another step. Whether such a layer would form, or last at a process's temperature, isn't tested here. Each reactant and product is at its lowest found, in a cell of its own with the whole layer.", "the_layer_alone_in_rev-vdW-DF2": {"copies_by_their_bonds": {"F to 2 Rh": 6, "F to 1 Rh": 4, "F to 3 Rh": 2}}, "search": "The learned potential PET-MAD began 18 scans and 40 guesses with the bonds half made, tried tops in 112 further arrangements of the spectators, and refined the lowest. DFT tried 3 of its lowest paths, and a lower one may exist. Moves between sites, of the spectators too, are taken to be faster than the step.", "known_errors": ["Against 15 barriers of small molecules on Ru, Rh, Ir and NiAl, derived from measurements (three are those of functionals that match molecular beams, one of them RPBE), the mean absolute error was 0.41 eV (46% of the mean size) in rev-vdW-DF2, 0.50 (55%) in r²SCAN+rVV10, 0.35 (39%) in optB88-vdW and 0.16 (18%) in RPBE. On average rev-vdW-DF2 put the 7 from the gas 0.56 eV (77%) too low, the 5 splittings on the surface 0.29 eV (31%) too low and the 3 recombinations 0.28 eV (22%) too high. In rev-vdW-DF2, 29 differences between them of over 0.2 eV (0.87 on average) were 58% off, and 86% had the right sign. So rev-vdW-DF2 missed our pass mark (0.2 eV and 25%, with differences under 50% off and 85% right in sign). RPBE met it. Trends between faces are barely tested. No measured case had a halogen, a precursor or a large ligand, or was on Mo or a silicide.", "That check is of clean faces. Among spectators only two values were checked, water's binding among O on Ru and CO's barrier to burning among O on Rh (with 0.44 of a layer, against the measured 0.5), and the mean absolute error was 0.18 eV (20% of the mean size) in rev-vdW-DF2, 0.33 (37%) in r²SCAN+rVV10, 0.18 (21%) in optB88-vdW and 0.27 (30%) in RPBE. These are too few for a pass.", "A lower arrangement may exist. A fragment that is no step's reactant has seldom had such a start.", "Of 161 random states and tops on covered faces, a search twice as long from another seed found one lower by over 0.1 eV for 29 (18%), by 1.12 eV at most, and only a higher one for 25. It found one for 1 of the 2 that had none.", "In 14 random cases with no spin in the narrower cells, VASP's r²SCAN+rVV10 gave the saddles' heights over their two ends within 0.008 eV of this program's on average (1.0% of their mean size), and 0.04 eV at worst."], "outcome": "The top is a saddle that was converged on DFT's forces, with a negative curvature along its mode. DFT relaxations from its two sides gave the structures before and after it. Those could stop at 0.05 eV/Å, so either may be a shelf and no true minimum.", "top_above_the_reactants_eV": {"covered": {"rev-vdW-DF2": 4.59, "r²SCAN+rVV10": 4.58, "optB88-vdW": 4.75, "RPBE": 5.21, "range": "0.63 eV, 13% of their mean size (0.17 eV without RPBE)"}, "clean": {"rev-vdW-DF2": 2.19, "r²SCAN+rVV10": 2.21, "optB88-vdW": 2.34, "RPBE": 2.58}}, "top_above_the_free_molecule_eV": {"covered": {"rev-vdW-DF2": 4.09, "r²SCAN+rVV10": 3.95, "optB88-vdW": 4.23, "RPBE": 5.39, "range": "1.44 eV, 33% of their mean size (0.28 eV without RPBE)", "signs": "agree"}, "clean": {"rev-vdW-DF2": 1.55, "r²SCAN+rVV10": 1.45, "optB88-vdW": 1.71, "RPBE": 2.37}}, "top_above_the_products_eV": {"covered": {"rev-vdW-DF2": 3.36, "r²SCAN+rVV10": 3.15, "optB88-vdW": 3.28, "RPBE": 3.62, "range": "0.47 eV, 14% of their mean size (0.21 eV without RPBE)"}, "clean": {"rev-vdW-DF2": 2.54, "r²SCAN+rVV10": 2.75, "optB88-vdW": 2.53, "RPBE": 2.45}}, "reaction_energy_eV": {"covered": {"rev-vdW-DF2": 1.23, "r²SCAN+rVV10": 1.43, "optB88-vdW": 1.48, "RPBE": 1.59, "range": "0.36 eV, 25% of their mean size (0.25 eV without RPBE)", "signs": "agree"}, "clean": {"rev-vdW-DF2": -0.35, "r²SCAN+rVV10": -0.54, "optB88-vdW": -0.19, "RPBE": 0.13}}, "rise_of_the_top_from_the_clean_face_eV": {"rev-vdW-DF2": 2.53, "r²SCAN+rVV10": 2.5, "optB88-vdW": 2.52, "RPBE": 3.01, "range": "0.51 eV, 19% of their mean size (0.03 eV without RPBE)", "signs": "agree"}, "rates": {"about": "By transition-state theory, at kT/h over the highest in free energy of the top and the two sides, with no tunnelling, diffusion or count of equivalent paths. Where two fragments meet, a constant is per site, and is to be multiplied by both coverages. The adsorbate's atoms vibrate harmonically on a rigid slab, with imaginary modes and those under 50 cm⁻¹ raised to that, which understates the entropy of what is loosely bound. They leave out the layer's own vibrations and the entropy of its arrangements.", "°C": [200, 300, 400], "forward": {"rev-vdW-DF2_zero_point_change_to_the_top_eV": -0.07, "rev-vdW-DF2_prefactor_over_the_top_at_300_°C_per_s": "7.6e+11", "log10_rate_constant_per_s": {"rev-vdW-DF2": [-36.3, -27.9, -22.0], "r²SCAN+rVV10": [-36.1, -27.8, -21.9], "optB88-vdW": [-38.0, -29.3, -23.2], "RPBE": [-42.8, -33.3, -26.6], "range": [6.7, 5.5, 4.7], "range_without_RPBE": [1.9, 1.5, 1.3]}}, "backward": {"rev-vdW-DF2_zero_point_change_to_the_top_eV": -0.05, "rev-vdW-DF2_prefactor_over_the_top_at_300_°C_per_s": "1.4e+13", "log10_rate_constant_per_s": {"rev-vdW-DF2": [-22.2, -16.0, -11.6], "r²SCAN+rVV10": [-19.9, -14.1, -10.0], "optB88-vdW": [-21.3, -15.2, -11.0], "RPBE": [-24.9, -18.2, -13.5], "range": [5.0, 4.1, 3.5], "range_without_RPBE": [2.3, 1.9, 1.6]}}, "from_the_gas": {"about": "Of an ideal gas that is trapped at every collision, and then either leaves or takes this step, on 15 sites a nm². It assumes a free way to where the path begins, which may be a ready hole in the layer, so the real chance may be orders of magnitude lower.", "collisions_per_site_and_s_at_10_Pa": [15000.0, 14000.0, 13000.0], "log10_chance_per_collision_if_the_way_in_is_free": {"rev-vdW-DF2": [-47.2, -39.5, -34.1], "r²SCAN+rVV10": [-45.7, -38.3, -33.1], "optB88-vdW": [-48.7, -40.8, -35.2], "RPBE": [-61.0, -50.9, -43.9], "range": [15.3, 12.6, 10.8], "range_without_RPBE": [3.0, 2.5, 2.1]}}}, "in_rev-vdW-DF2": {"apart": {"N2*": "N to 1 Rh", "N*": "N to 3 Rh"}, "along_the_path": {"before": {"eV_against_the_top_on_the_structures_mesh": -3.66, "parting_N1–N2_Å": 1.1, "bonded": "it lies clear of the slab"}, "top": {"eV_against_the_top_on_the_structures_mesh": 0.0, "parting_N1–N2_Å": 1.84, "bonded": "N to 2 Rh; N to 3 Rh"}, "after": {"eV_against_the_top_on_the_structures_mesh": -1.33, "parting_N1–N2_Å": 2.76, "bonded": "N to 3 Rh (×2)"}}, "at_the_top": {"bonds_to_the_slab_Å": {"N1–Rh(s)": [1.85, 1.95], "N2–Rh(s)": [1.9, 1.97, 2.03]}, "bader_charge_e": -0.77, "bader_charges_e": {"N1": -0.31, "N2": -0.46}, "work_function_eV": {"the_layer_alone": 8.14, "with_it": 8.01}, "wavenumbers_cm-1": "492i 269 408 457 527 604", "to_the_nearest_spectators_Å": ["N1–F(l) 2.75", "N2–F(l) 2.81", "N2–F(l) 2.82"], "structure_Å": "N1 0.00 0.00 1.49; N2 0.72 -1.67 1.20; Rh(s) -0.69 -1.03 -0.02; Rh(s) 0.65 1.19 0.23; Rh(s) 0.67 -3.36 0.09; Rh(s) 2.07 -1.09 -0.01; F(l) -2.74 0.17 1.63; F(l) 3.50 -1.90 1.51; F(l) 1.86 -4.22 1.57"}}, "notes": ["In RPBE the reactant lies above the free molecule at this structure, so barriers and rates from that state mean little there."], "run_times": ["a search for a fragment's layers with the learned potential PET-MAD (88 atoms): 1,709 s on 16 vCPUs (AMD EPYC).", "anneals by molecular dynamics, and relaxations with a learned potential, and not DFT (76 atoms): 104 s on one shared H100.", "relaxations with a learned potential, and not DFT (76 atoms): 2 s on one shared H100.", "rev-vdW-DF2 relaxation of a slab in our DFT code, 5 runs (76 atoms): 58 to 104 s each on 16 vCPUs (AMD EPYC, Intel Xeon).", "rev-vdW-DF2 single point on a slab in our DFT code, with a search for lower electronic states, 3 runs (76 to 78 atoms): 21 to 499 s each on 16 vCPUs (AMD EPYC, Intel Xeon).", "a search for a fragment's poses with the learned potential PET-MAD (66 atoms): 75 s on 16 vCPUs (AMD EPYC).", "a search for a step's saddles with the learned potential PET-MAD, 2 runs (66 to 78 atoms): 383 to 1,394 s each on 16 vCPUs (AMD EPYC).", "a search for a fragment's poses among spectators with the learned potential PET-MAD (78 atoms): 262 s on 16 vCPUs (AMD EPYC).", "rev-vdW-DF2 search for a saddle and its ends in our DFT code, with the learned potential PET-MAD choosing the steps (78 atoms): 1,338 s on 16 vCPUs (AMD EPYC).", "r²SCAN+rVV10 single point on a slab in our DFT code, with a search for lower electronic states, 2 runs (76 to 78 atoms): 120 to 426 s each on 16 vCPUs (AMD EPYC, Intel Xeon).", "optB88-vdW single point on a slab in our DFT code, with a search for lower electronic states, 2 runs (76 to 78 atoms): 36 to 49 s each on 16 vCPUs (AMD EPYC).", "RPBE single point on a slab in our DFT code, with a search for lower electronic states, 2 runs (76 to 78 atoms): 32 to 35 s each on 16 vCPUs (AMD EPYC).", "rev-vdW-DF2 force constants of an adsorbate by finite differences in our DFT code (78 atoms): 387 s on 16 vCPUs (Intel Xeon)."]}